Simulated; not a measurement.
{"fragment": "SiBrCl2", "formula": "SiBrCl2", "face": "tetragonal WSi₂(112)", "about": "Part of a network of reactions for the thermal atomic layer deposition of WSi2 on itself. The slab was cut from the crystal at rev-vdW-DF2's lattice (a = 3.226, c = 7.858 Å), and is 8.4 Å thick, with its lowest 57% of atoms held and Si outermost. In rev-vdW-DF2 it had the lowest surface energy of 19 endings of 9 low-index faces that aren't polar, each in its smallest cell, at chemical potentials midway between those of the film's equilibria with its two neighbouring solids. In rev-vdW-DF2's tests of this slab with Cl, CO and an adatom, a finer k-mesh than the energies' moved an energy of adsorption by up to 0.005 eV (0.3%), a wider cell (where the site was the same) by 0.04 eV (2.4%), and more held layers by 0.09 eV (5.5%), where the percentages are of those energies' mean size. Its outer atoms shift off their symmetric places, in patterns that lie within 0.02 eV a cell of one another. The film is taken to be this form of the crystal, though it may grow in another, or be amorphous.", "method": "Plane-wave PAW DFT. rev-vdW-DF2 made the structures and vibrations, from starts that learned potentials proposed, and r²SCAN+rVV10, optB88-vdW and RPBE are single points on those structures. optB88-vdW is close kin to rev-vdW-DF2, so their agreement shows little, and RPBE has no dispersion, so it binds large fragments too weakly. A star marks what is adsorbed. Each fragment is alone in its cell on a clean face, where a film that grows is crowded and rough. Energies are electronic, with no zero-point energy unless they say so. The slab is W24Si60, with its lowest 48 atoms held, in a cell of 1.24 nm² by 25 Å, with a dipole correction. Its k-mesh is 2×2 shifted for structures and 3×3 for energies, which are extrapolated from a Gaussian smearing of 0.2 eV. Each energy had a search for lower electronic states. rev-vdW-DF2's also tested for a magnet, and the other methods have spin only where it found one. Free molecules and solids were relaxed in rev-vdW-DF2 too, in cells and meshes of their own, and each method has one cutoff for them and the slab. Atoms count as bonded within 1.22 times the sum of their covalent radii plus 0.1 Å, and hollows of different stacking aren't told apart. Wavenumbers are with the slab held still, so by the reduced mass the stretch of a bond to one of its atoms is too low, by up to about half where that atom is much the lighter.", "search": "The learned potential PET-MAD relaxed 112 starts, which were made by docking it at random sites. It then tried 64 changes to the lowest. Another learned potential relaxed 144 more starts. DFT relaxed 5 of the proposed structures.", "known_errors": ["Against 9 binding energies of H, O and small molecules on Ru, Rh and Ir, derived from measurements, the mean absolute error was 0.33 eV (29% of the mean size) in rev-vdW-DF2, 0.49 (43%) in r²SCAN+rVV10, 0.33 (29%) in optB88-vdW and 0.29 (25%) in RPBE. In rev-vdW-DF2, all of them were too strong. RPBE's error is mostly that of NH₃ and two alkanes, which it binds too weakly or not at all. In rev-vdW-DF2, 7 differences between them of over 0.2 eV (0.61 on average) were 25% off, and 100% had the right sign. So rev-vdW-DF2 missed our pass mark (0.2 eV and 25%, with differences under 50% off and 85% right in sign). Trends between faces are barely tested. No measured case had a halogen, a precursor or a large ligand, or was on Mo or a compound.", "A random 75 early fragments were searched again, about three times as hard and from another seed. In rev-vdW-DF2 that found a state over 0.1 eV lower (3% of a mean formation energy) in 6 of them, by at most 0.8 eV. The larger ones among them had had about 50 to 65 starts on PET-MAD, where later ones have 112."], "first_starts_that_became_something_else_on_PET-MAD": {"SiBrCl* + Cl*": 17, "SiCl2* + Br*": 11, "SiCl* + Br* + Cl*": 1}, "formation_energy_eV": {"reaction": "2 HCl(g) + SiH4(g) + HBr(g) → SiBrCl2* + 3.5 H2(g)", "rev-vdW-DF2": -3.57, "r²SCAN+rVV10": -3.74, "optB88-vdW": -3.72, "RPBE": -2.64, "range": "1.10 eV, 32% of their mean size (0.17 eV without RPBE)", "signs": "agree"}, "in_rev-vdW-DF2": {"bonded": "Si to 1 Si", "bonds_to_the_slab_Å": {"Si2–Si(s)": [2.34]}, "own_bonds_Å": {"Cl1–Si2": 2.07, "Si2–Cl3": 2.07, "Si2–Br4": 2.24}, "bader_charge_e": -0.29, "bader_charges_e": {"Cl1": -0.73, "Si2": 1.82, "Cl3": -0.73, "Br4": -0.64}, "work_function_eV": {"clean": 4.63, "with_it": 5.0}, "largest_move_of_a_slab_atom_Å": 0.07, "wavenumbers_cm-1": "11 17 23 66 88 100 146 149 250 420 503 535", "poses_and_their_eV_above_it_on_the_structures_mesh": [["Si to 1 Si", 0.0], ["Si to 2 Si and 1 W; Br to 1 Si", 0.19]], "structure_Å": "Cl1 0.00 0.00 3.02; Si2 -1.97 0.07 2.39; Cl3 -2.98 -1.46 3.34; Br4 -2.85 2.03 3.06; Si(s) -2.02 -0.03 0.06"}, "doubts": ["Some of these results are doubtful; see the notes after them."], "notes_on_the_results": {"doubts": ["In DFT 1 of its 5 starts didn't stay whole, and the lowest of those became SiBrCl* + Cl*, so this minimum may be a high and short-lived one, whose energy is no guide to how strongly the face binds it."]}, "run_times": ["a search for a fragment's poses with the learned potential PET-MAD (88 atoms): 503 s on 16 vCPUs (AMD EPYC).", "relaxations with a learned potential, and not DFT (88 atoms): 19 s on one shared H100.", "rev-vdW-DF2 relaxation of a slab, 6 runs (84 to 88 atoms): 26 to 235 s each on 16 vCPUs (AMD EPYC, Intel Xeon).", "rev-vdW-DF2 single point on a slab, with a search for lower electronic states, 3 runs (84 to 88 atoms): 16 to 371 s each on 16 vCPUs (AMD EPYC, Intel Xeon).", "r²SCAN+rVV10 single point on a slab, with a search for lower electronic states, 2 runs (84 to 88 atoms): 82 to 134 s each on 16 vCPUs (AMD EPYC, Intel Xeon).", "optB88-vdW single point on a slab, with a search for lower electronic states, 2 runs (84 to 88 atoms): 28 to 29 s each on 16 vCPUs (AMD EPYC).", "RPBE single point on a slab, with a search for lower electronic states, 2 runs (84 to 88 atoms): 19 to 23 s each on 16 vCPUs (AMD EPYC).", "rev-vdW-DF2 force constants of an adsorbate by finite differences in the DFT code (88 atoms): 274 s on 16 vCPUs (AMD EPYC)."]}